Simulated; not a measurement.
{"formula": "Dy3TaO7", "space_group": "C222_1", "property": "elastic stiffness", "method": {"name": "r²SCAN, from the stresses under strains of about 1% with the atoms relaxed, at 0 K", "program": "our DFT code", "known_error": "In our tests of r²SCAN on semiconductors and insulators without moments, the bulk modulus was typically 6% from the measured one (167 crystals), and the shear modulus 4%, mostly too high (57)."}, "notes": ["The constants are the independent ones, in Voigt's notation, with x along a and y in the plane of a and b.", "The first three moduli are a polycrystal's, as Hill's means of Reuss's and Voigt's bounds, and they give the sound speeds and the Debye temperature. The hydrostatic bulk modulus is a single crystal's, in the limit of zero pressure. The minimum conductivity is Cahill's estimate of what vibrations alone would carry in the same solid fully disordered, at high temperature, and isn't the crystal's.", "An elastically stable crystal can still have unstable vibrations.", "With 4f held in the core, any softening from those electrons' order or their response to a strain is left out. In our tests on 19 such crystals of trivalent lanthanides, eight of them elements, the bulk modulus was typically 4% from the measured one.", "The values leave out spin–orbit coupling.", "The remaining notes are on the crystal's structure and ground state.", "Dy is calculated as trivalent, with its 4f electrons held in the core, so their moment and levels are left out. Its PAW file is pslibrary's, regenerated with an added f projector that was set by agreement with VASP.", "The gap in r²SCAN is usually too narrow, but the 4f levels that are left out, above all Pr's and Tb's, can really lie inside a wide gap, and make the real one narrower still.", "The ground state's values with spin–orbit coupling are our DFT code's without it, plus the changes that VASP finds in r²SCAN, since our DFT code can't add it with our PAW files that hold 4f electrons in the core."], "values": {"bulk_modulus_GPa": 155, "shear_modulus_GPa": 89.7, "young_modulus_GPa": 225, "poisson_ratio": 0.26, "elastically_stable": true, "elastic_constants_GPa": {"C11": 191, "C12": 82.7, "C13": 113, "C22": 305, "C23": 117, "C33": 328, "C44": 109, "C55": 99.3, "C66": 80.1}, "density_g_per_cm3": 8.89, "hydrostatic_bulk_modulus_GPa": 149, "bulk_modulus_bounds_GPa": [149, 161], "shear_modulus_bounds_GPa": [87.5, 91.8], "universal_anisotropy_index": 0.33, "bulk_over_shear_modulus": 1.73, "young_moduli_along_x_y_z_GPa": [146, 252, 244], "linear_compressibilities_along_x_y_z_per_TPa": [3.79, 1.83, 1.1], "longitudinal_sound_speed_km_per_s": 5.56, "transverse_sound_speed_km_per_s": 3.18, "mean_sound_speed_km_per_s": 3.53, "debye_temperature_K": 444, "minimum_lattice_thermal_conductivity_W_per_m_K": 1.2}, "structure": {"cell": {"a": 7.511, "b": 10.474, "c": 7.414}, "sites": [["Dy", "4a", 0.0349, 0, 0], ["Dy", "8c", 0.2322, 0.2681, 0.7589], ["Ta", "4a", 0.5019, 0, 0], ["O", "4b", 0, 0.1292, 0.25], ["O", "4b", 0, 0.5685, 0.25], ["O", "4b", 0, 0.861, 0.25], ["O", "8c", 0.1791, 0.3714, 0.0441], ["O", "8c", 0.2054, 0.3773, 0.4759]], "relaxed_in": "r²SCAN", "starting_structure": "a calculated one from the Materials Project"}, "ground_state": {"method": "r²SCAN", "program": "our DFT code", "energy_above_hull_meV_per_atom": 0, "magnetic_order_without_4f_moments": "none"}, "run_times": {"this_property": ["Our DFT code, r²SCAN relaxation in a fixed cell for the elastic constants, 7 runs (22 atoms, 60 k-points): from 23 s (1 step) to 1.7 min (5 steps) on 4 vCPUs, summing to 9.6 min."]}}